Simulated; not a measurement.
{"formula": "Hf8Co3Pd", "space_group": "C222", "property": "electric field gradients and quadrupole couplings", "method": {"name": "r²SCAN", "program": "our DFT code", "known_error": "In our tests on 74 crystals, none a known magnet or with a U, 83 quadrupole couplings lay typically 10% from the measured ones, but small ones can be far off, and in four salts with nearly degenerate d orbitals Fe's Mössbauer splittings were mostly 1.6 to 3 times too large."}, "notes": ["The gradients are for atoms at rest. Vzz is the tensor's principal value of largest size. A coupling is the size of eQVzz/h, for the isotope's tabulated quadrupole moment Q (Stone, IAEA, INDC(NDS)-0833, 2021). A site's number counts its element's sites in the structure's order.", "Spin–orbit coupling is left out, which can move the gradients at and beside Hf. In our tests it moved some heavy elements' by next to nothing, and Bi's in Bi₂Se₃ by over half.", "The gradient at Pd is what is left of large parts that cancel. In our repeats of gradients over 0.3 × 10²¹ V/m² that passed our other checks, our DFT code's and VASP's sizes differed by over a quarter at 3 of 36 sites of Pd and 12 of 55 of Pt.", "The gradients are those of the magnetic state, whose order, uneven filling of the orbitals or slight distortion can give a site a gradient or an asymmetry that the structure's symmetry forbids. Where it makes a site's atoms differ, the largest is given. An NQR line leaves out the hyperfine field of that order, which would split it.", "The remaining notes are on the crystal's structure and ground state.", "r²SCAN puts the magnetic metals Cr, Fe and Co too low in energy beside many of their compounds, so one that has been made can seem unstable, most of all where that element is among its competing phases.", "r²SCAN can give a metal moments that are too large, or that the real one lacks, and can choose the wrong order."], "caution": "Some of these results are doubtful; see the notes after them.", "structure": {"cell": {"a": 5.524, "b": 8.954, "c": 8.945}, "sites": [["Hf", "4k", 0.25, 0.25, 0.5816], ["Hf", "4k", 0.25, 0.25, 0.9253], ["Hf", "8l", 0.2451, 0.4225, 0.2406], ["Co", "2a", 0, 0, 0], ["Co", "2b", 0, 0.5, 0], ["Co", "2c", 0.5, 0, 0.5], ["Pd", "2d", 0, 0, 0.5]], "relaxed_in": "r²SCAN", "starting_structure": "a calculated one, made by putting other elements into a structure from the Materials Project or the Crystallography Open Database and relaxing it with the learned potential PET-OMat"}, "values": {"sites": {"Hf1": {"Vzz_1e21_V_per_m2": 16.5, "asymmetry": 0.93, "isotope": "177Hf", "quadrupole_coupling_size_MHz": 1343, "highest_NQR_line_MHz": 261}, "Hf2": {"Vzz_1e21_V_per_m2": 20.6, "asymmetry": 0.86, "isotope": "177Hf", "quadrupole_coupling_size_MHz": 1679, "highest_NQR_line_MHz": 331}, "Hf3": {"Vzz_1e21_V_per_m2": 17.3, "asymmetry": 0.92, "isotope": "177Hf", "quadrupole_coupling_size_MHz": 1410, "highest_NQR_line_MHz": 275}, "Co1": {"Vzz_1e21_V_per_m2": -2.82, "asymmetry": 0.55, "Vzz_axis": "along a (towards a neighbouring Co)", "isotope": "59Co", "quadrupole_coupling_size_MHz": 28.7, "highest_NQR_line_MHz": 5.95}, "Co2": {"Vzz_1e21_V_per_m2": -1.49, "asymmetry": 0.54, "Vzz_axis": "along a (towards a neighbouring Co)", "isotope": "59Co", "quadrupole_coupling_size_MHz": 15.1, "highest_NQR_line_MHz": 3.14}, "Co3": {"Vzz_1e21_V_per_m2": -1.7, "asymmetry": 0.5, "Vzz_axis": "along a (towards a neighbouring Pd)", "isotope": "59Co", "quadrupole_coupling_size_MHz": 17.3, "highest_NQR_line_MHz": 3.61}, "Pd": {"Vzz_1e21_V_per_m2": -5.48, "asymmetry": 0.48, "isotope": "105Pd", "quadrupole_coupling_size_MHz": 87.5, "highest_NQR_line_MHz": 25.2}}}, "ground_state": {"method": "r²SCAN", "program": "our DFT code", "energy_above_hull_meV_per_atom": 81, "magnetic_order": "ferrimagnetic"}, "notes_on_the_results": {"notes": ["By Löwdin's projections, Co1's d orbitals hold 7.85 electrons, and dxy + dx²−y² − (dxz + dyz)/2 − dz² is −0.01, with z along the axis of Vzz; Co2's d orbitals hold 7.86 electrons, and dxy + dx²−y² − (dxz + dyz)/2 − dz² is +0.02, with z along the axis of Vzz; Co3's d orbitals hold 7.84 electrons, and dxy + dx²−y² − (dxz + dyz)/2 − dz² is −0.05, with z along the axis of Vzz. These counts move charge from anions to cations, so they compare only between sites with like neighbours, and to about 0.03 electron. A positive imbalance makes Vzz more positive, but uneven p orbitals, which aren't counted, often outweigh it.", "At Hf1, Hf2, Hf3 and Pd, a coarser mesh of k-points may change the gradient by up to a quarter, or by 0.04 × 10²¹ V/m² where it is small.", "Where the asymmetry is near 1, Vzz's sign and axis say little."]}, "run_times": {"this_property": ["Our DFT code, r²SCAN single point with electric field gradients, 2 runs (12 atoms, spin-polarised): 1.9 min (384 k-points) and 5.1 min (864 k-points) on 16 vCPUs (AMD EPYC).", "Our DFT code, r²SCAN single point (12 atoms, 384 k-points, spin-polarised): 2.3 min on 16 vCPUs (AMD EPYC).", "Together these used 2.5 vCPU-hours."]}}